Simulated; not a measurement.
{"material": "amorphous SiO₂/largely crystalline HfO₂ with an oxide layer of 75% Pb and 25% Sc", "family": "dipole layers between amorphous silica and largely crystalline hafnia", "design": {"dopant": "Sc", "codopant": "Pb", "share": 75}, "added_cations_1e14_per_cm2": {"Pb": 5.44, "Sc": 1.81}, "method": "Learned potentials made this structure. NEP89 quenched the two films, and PET-MAD relaxed them, and then, with every mass set to 25 u, melted the middle of the stack at 5000 K, held it at 3200 K for 4.5 ps, cooled it to 1400 K in 9 ps and then to 100 K, and relaxed it. r²SCAN at 500 eV (PAW, Γ point, dipole correction) then relaxed it for up to 12 steps, towards 0.12 eV/Å. Atoms tagged 0 stayed where the potentials put them, and those tagged 2 moved as one body. The undoped stacks' and crystalline oxides' values were calculated beforehand in the DFT code, with the same PAW files. A threshold shift is the vacuum step of a blank, which is the same stack with a layer of HfO₂, less this stack's.", "check_against_measurements": "This method missed its check: for six elements, differences between mean shifts were 0.32 V off, where 0.25 was allowed and predicting no change gives 0.44. That supports a large change's direction, and not its size. The other quantities are unchecked. No measured shift was compared for Pb. Measured with Sc alone, in other stacks: −0.05 V for a whole film of its oxide, with fixed charge taken out (Adachi et al., ECS Transactions 11(4), 157, 2007).", "limits": "There is no silicon channel, gate metal or fixed charge, and the layer was put at the interface by hand. The potentials have no explicit long-range electrostatics. PET-MAD's energies favour large dipoles more than r²SCAN's do, so it probably exaggerates differences between layers. The slab's free faces can set its gap. The melt's height is fixed by an assumed volume for each oxide, which the added thickness mostly repeats.", "note": "This is one small glass. Its step scatters from glass to glass by 0.6 to 1.2 V, depending on the layer, so only the mean of many is a prediction. A state's shares are as the DFT code divides it among the atoms, and another division would give other shares.", "zero_of_the_shifts": "The blank only adds HfO₂ to HfO₂, which should shift nothing, yet its vacuum step lies 0.26 ± 0.05 V from that of the stack with no layer, for an unknown cause. So the zero of these shifts is unsure by about that much, and those from the blank were mostly more negative than the measured ones.", "threshold_shift_of_all_cells_V": {"mean": -0.781, "standard_error": 0.069, "cells": 127, "mean_from_the_stack_with_no_layer": -0.507}, "r2SCAN": {"vacuum_step_hafnia_less_silica_eV": -0.932, "slab_gap_eV": 3.33, "highest_filled_state_shares": {"O": 0.68, "Si": 0.03, "Hf": 0.02, "Pb": 0.28, "Sc": 0.0}, "lowest_empty_state_shares": {"O": 0.42, "Si": 0.0, "Hf": 0.16, "Pb": 0.39, "Sc": 0.03}, "threshold_shift_V": -0.568, "largest_force_left_eV_per_angstrom": 0.105, "dopants": {"Pb": {"effective_coordination_number": 3.62, "oxygen_bond_angstrom": 2.381, "share_of_its_oxygens_on_Si": 0.43, "share_of_its_oxygens_on_Hf": 0.65}, "Sc": {"effective_coordination_number": 4.36, "oxygen_bond_angstrom": 2.068, "share_of_its_oxygens_on_Si": 0.0, "share_of_its_oxygens_on_Hf": 1.0}}, "Si_O_Si_bridges": 44, "oxygens_on_one_Si": 8, "O_O_bonds": 0}, "structure_from_the_learned_potentials": {"cell_angstrom": [10.5, 10.5, 30.0], "elements": "O Si O O O O Si O O O Si O O O Si O O Si O Si O Si O O O Si O Si Si O Si Si O O O O Si O O O O O Si O O O O O Si Si Si Si O O O O O O O O Si O O Si Si Si O O Si O Si O O Hf O Hf Hf Hf Hf O Hf O Hf Hf O O Hf O Hf O Hf O Hf O O Hf O O O Hf O Hf O O O O O O O O O O Hf O O O O O O O O O O O Hf Hf Hf O Hf O O Hf O O O O Hf O Hf O Hf O O O O O Pb Pb Pb Sc O Pb Pb O O O Sc O O Pb O", "tags": "01010000100110100100010101110100001000111101111011010101101111101001001111221122122112121211222211111221222112212122211112221221111212111222212111111111111111111", "positions_angstrom": [[2.121, 7.28, 5.492], [6.78, 9.475, 9.838], [10.264, 1.556, 8.227], [7.361, 3.377, 15.652], [2.691, 8.242, 7.981], [8.355, 8.876, 7.046], [4.831, 10.38, 6.375], [0.05, 10.174, 6.266], [5.93, 8.564, 13.8], [6.27, 8.581, 8.614], [0.687, 0.964, 7.003], [2.43, 9.213, 11.523], [0.914, 2.52, 10.471], [10.127, 7.461, 5.863], [1.208, 8.067, 11.628], [0.096, 8.623, 8.278], [5.405, 4.219, 6.641], [5.793, 5.051, 10.353], [1.073, 3.748, 7.831], [0.381, 2.865, 8.986], [3.674, 9.359, 5.797], [8.657, 4.15, 10.455], [3.021, 3.514, 5.968], [8.389, 9.249, 10.106], [0.8, 4.905, 5.508], [6.627, 4.279, 14.516], [7.53, 4.618, 13.209], [4.207, 4.348, 12.915], [0.868, 6.426, 6.075], [4.701, 4.228, 11.294], [1.425, 3.586, 6.256], [3.498, 0.993, 8.598], [4.831, 1.484, 5.901], [4.603, 10.494, 7.968], [6.523, 0.558, 9.838], [6.742, 6.724, 6.884], [9.913, 8.779, 6.816], [4.023, 2.496, 8.2], [3.406, 0.784, 10.195], [2.844, 3.512, 13.187], [10.2, 8.68, 11.909], [8.916, 5.544, 11.222], [6.857, 8.356, 7.128], [2.025, 1.789, 15.173], [1.469, 7.133, 12.88], [9.602, 3.892, 9.214], [6.449, 6.155, 11.337], [1.055, 6.288, 7.694], [2.01, 2.19, 13.628], [7.768, 5.98, 12.319], [1.317, 7.613, 8.584], [9.04, 9.725, 11.498], [0.813, 2.128, 5.853], [7.68, 10.094, 12.456], [2.126, 0.716, 7.745], [4.845, 10.473, 12.328], [2.534, 0.977, 12.699], [6.137, 9.443, 6.132], [7.054, 3.982, 10.082], [1.316, 7.343, 10.167], [3.314, 0.06, 11.655], [8.944, 2.904, 11.484], [0.474, 2.431, 13.106], [5.452, 5.758, 7.255], [6.136, 9.386, 12.482], [3.242, 7.932, 6.463], [4.287, 6.706, 6.648], [6.007, 8.69, 11.048], [4.372, 2.923, 6.657], [5.309, 5.519, 8.861], [10.355, 2.096, 11.673], [8.125, 7.159, 13.305], [5.099, 1.682, 19.498], [6.214, 3.272, 20.22], [2.578, 3.36, 22.487], [4.328, 4.774, 22.973], [6.26, 10.452, 19.891], [7.728, 4.985, 17.12], [4.328, 10.021, 22.987], [6.082, 5.886, 22.693], [5.532, 6.779, 19.745], [9.576, 3.356, 22.491], [0.828, 4.771, 22.973], [2.51, 5.739, 19.974], [4.168, 5.829, 13.416], [2.577, 0.634, 22.691], [9.543, 4.695, 20.08], [4.326, 8.647, 24.458], [9.132, 10.304, 17.09], [7.824, 3.399, 24.446], [4.063, 8.373, 17.228], [9.656, 9.771, 18.938], [9.578, 2.105, 24.075], [2.577, 8.608, 22.503], [4.324, 3.402, 24.444], [0.829, 10.02, 22.987], [0.842, 9.954, 20.899], [7.994, 9.749, 20.855], [1.259, 7.441, 19.976], [9.883, 8.373, 20.357], [4.506, 4.699, 20.592], [7.83, 4.772, 22.977], [0.827, 6.206, 24.504], [4.042, 6.439, 18.404], [4.328, 0.963, 24.503], [6.075, 3.362, 22.489], [6.075, 8.609, 22.503], [0.488, 9.563, 16.416], [2.771, 9.498, 18.458], [0.828, 0.962, 24.505], [0.83, 3.4, 24.444], [0.898, 4.878, 20.878], [2.578, 7.353, 24.082], [7.229, 0.302, 18.05], [7.833, 6.206, 24.507], [9.578, 0.629, 22.696], [6.08, 0.634, 22.693], [6.637, 3.498, 18.278], [5.823, 8.135, 16.486], [6.802, 6.051, 18.479], [3.601, 9.921, 16.039], [9.579, 5.884, 22.689], [9.576, 8.605, 22.502], [4.328, 6.207, 24.502], [1.989, 0.339, 16.646], [7.826, 10.019, 22.989], [6.078, 2.11, 24.074], [9.173, 6.654, 19.909], [2.662, 8.945, 20.363], [8.465, 9.15, 15.57], [5.609, 8.654, 19.139], [2.579, 2.11, 24.073], [4.273, 10.153, 20.88], [2.576, 5.886, 22.688], [8.667, 6.476, 16.131], [2.934, 7.1, 16.114], [7.171, 7.644, 15.189], [7.828, 0.96, 24.508], [9.579, 7.352, 24.082], [0.828, 8.647, 24.458], [6.08, 7.355, 24.084], [1.953, 4.647, 18.375], [7.823, 8.646, 24.46], [5.315, 3.534, 13.868], [7.5, 1.716, 20.49], [7.709, 4.552, 20.852], [3.501, 5.038, 16.67], [3.424, 7.818, 13.924], [5.918, 1.819, 16.979], [0.469, 2.954, 17.931], [9.999, 1.542, 16.935], [10.424, 7.647, 15.086], [2.888, 1.862, 20.203], [2.111, 1.758, 18.048], [9.9, 0.587, 11.449], [9.442, 4.449, 18.085], [9.328, 0.976, 20.401], [10.262, 2.589, 19.752], [3.76, 7.273, 20.689], [6.484, 1.911, 11.521], [6.324, 5.614, 15.413]]}, "structure_after_r2SCAN": {"cell_angstrom": [10.5, 10.5, 30.0], "elements": "O Si O O O O Si O O O Si O O O Si O O Si O Si O Si O O O Si O Si Si O Si Si O O O O Si O O O O O Si O O O O O Si Si Si Si O O O O O O O O Si O O Si Si Si O O Si O Si O O Hf O Hf Hf Hf Hf O Hf O Hf Hf O O Hf O Hf O Hf O Hf O O Hf O O O Hf O Hf O O O O O O O O O O Hf O O O O O O O O O O O Hf Hf Hf O Hf O O Hf O O O O Hf O Hf O Hf O O O O O Pb Pb Pb Sc O Pb Pb O O O Sc O O Pb O", "tags": "01010000100110100100010101110100001000111101111011010101101111101001001111221122122112121211222211111221222112212122211112221221111212111222212111111111111111111", "positions_angstrom": [[2.121, 7.28, 5.492], [6.792, 9.488, 9.825], [10.264, 1.556, 8.227], [7.415, 3.479, 15.587], [2.691, 8.242, 7.981], [8.355, 8.876, 7.046], [4.831, 10.38, 6.375], [0.05, 10.174, 6.266], [5.934, 8.646, 13.793], [6.27, 8.581, 8.614], [0.687, 0.964, 7.003], [2.501, 9.193, 11.457], [0.925, 2.534, 10.467], [10.127, 7.461, 5.863], [1.234, 8.099, 11.611], [0.096, 8.623, 8.278], [5.405, 4.219, 6.641], [5.816, 5.077, 10.34], [1.073, 3.748, 7.831], [0.381, 2.865, 8.986], [3.674, 9.359, 5.797], [8.691, 4.228, 10.449], [3.021, 3.514, 5.968], [8.39, 9.225, 10.118], [0.8, 4.905, 5.508], [6.666, 4.375, 14.46], [7.556, 4.734, 13.153], [4.237, 4.344, 12.873], [0.868, 6.426, 6.075], [4.746, 4.228, 11.265], [1.425, 3.586, 6.256], [3.498, 0.993, 8.598], [4.831, 1.484, 5.901], [4.603, 10.494, 7.968], [6.574, 0.576, 9.78], [6.742, 6.724, 6.884], [9.913, 8.779, 6.816], [4.023, 2.496, 8.2], [3.419, 0.816, 10.194], [2.908, 3.45, 13.093], [10.262, 8.784, 11.881], [8.924, 5.658, 11.151], [6.857, 8.356, 7.128], [2.084, 1.834, 15.149], [1.476, 7.19, 12.883], [9.613, 3.903, 9.208], [6.439, 6.22, 11.291], [1.055, 6.288, 7.694], [2.04, 2.178, 13.596], [7.777, 6.087, 12.254], [1.317, 7.613, 8.584], [9.046, 9.765, 11.486], [0.813, 2.128, 5.853], [7.683, 10.144, 12.436], [2.126, 0.716, 7.745], [4.862, 10.546, 12.31], [2.488, 0.913, 12.694], [6.137, 9.443, 6.132], [7.094, 4.033, 10.07], [1.314, 7.34, 10.165], [3.331, 0.068, 11.64], [8.993, 3.033, 11.526], [0.497, 2.445, 13.106], [5.452, 5.758, 7.255], [6.139, 9.452, 12.47], [3.242, 7.932, 6.463], [4.287, 6.706, 6.648], [5.992, 8.749, 11.042], [4.372, 2.923, 6.657], [5.309, 5.519, 8.861], [10.359, 2.15, 11.673], [8.126, 7.291, 13.21], [5.155, 1.749, 19.427], [6.264, 3.353, 20.134], [2.65, 3.37, 22.41], [4.4, 4.784, 22.896], [6.323, 10.532, 19.816], [7.769, 5.057, 17.064], [4.4, 10.031, 22.909], [6.154, 5.896, 22.616], [5.597, 6.866, 19.72], [9.648, 3.366, 22.414], [0.9, 4.782, 22.896], [2.555, 5.812, 19.891], [4.132, 5.822, 13.363], [2.649, 0.644, 22.613], [9.608, 4.81, 19.998], [4.398, 8.657, 24.381], [9.179, 10.435, 17.027], [7.896, 3.409, 24.369], [4.137, 8.446, 17.177], [9.72, 9.921, 18.872], [9.65, 2.115, 23.998], [2.649, 8.618, 22.426], [4.396, 3.412, 24.367], [0.901, 10.03, 22.909], [0.922, 10.004, 20.827], [8.065, 9.796, 20.775], [1.32, 7.512, 19.87], [9.917, 8.486, 20.27], [4.576, 4.733, 20.519], [7.902, 4.782, 22.899], [0.899, 6.216, 24.427], [4.091, 6.54, 18.353], [4.4, 0.973, 24.426], [6.147, 3.372, 22.412], [6.147, 8.619, 22.426], [0.54, 9.665, 16.399], [2.844, 9.602, 18.396], [0.9, 0.972, 24.428], [0.902, 3.41, 24.367], [0.963, 4.942, 20.8], [2.65, 7.363, 24.005], [7.271, 0.377, 17.98], [7.905, 6.216, 24.43], [9.65, 0.639, 22.618], [6.152, 0.644, 22.616], [6.698, 3.548, 18.193], [5.889, 8.201, 16.439], [6.798, 6.086, 18.422], [3.671, 9.983, 15.974], [9.651, 5.894, 22.612], [9.648, 8.615, 22.424], [4.4, 6.217, 24.425], [2.08, 0.394, 16.631], [7.898, 10.029, 22.911], [6.15, 2.12, 23.996], [9.216, 6.769, 19.826], [2.72, 8.994, 20.291], [8.533, 9.245, 15.518], [5.675, 8.724, 19.072], [2.651, 2.12, 23.995], [4.338, 10.197, 20.808], [2.648, 5.896, 22.611], [8.706, 6.565, 16.089], [2.991, 7.176, 16.053], [7.241, 7.751, 15.138], [7.9, 0.971, 24.431], [9.651, 7.362, 24.005], [0.9, 8.657, 24.381], [6.152, 7.365, 24.007], [1.994, 4.748, 18.275], [7.895, 8.656, 24.383], [5.371, 3.585, 13.834], [7.55, 1.78, 20.427], [7.785, 4.606, 20.77], [3.584, 5.114, 16.624], [3.468, 7.84, 13.869], [5.948, 1.895, 16.898], [0.513, 3.061, 17.84], [9.992, 1.684, 16.848], [10.521, 7.725, 15.147], [2.94, 1.901, 20.14], [2.151, 1.855, 17.989], [9.823, 0.674, 11.403], [9.488, 4.564, 18.011], [9.394, 1.095, 20.361], [10.302, 2.698, 19.67], [3.82, 7.321, 20.63], [6.539, 1.934, 11.457], [6.353, 5.713, 15.346]]}, "run_times": ["melt and quench of 2 cells with the learned potential PET-MAD, 64 runs (161 atoms): 2,574 to 8,389 s each on 4 vCPUs (AMD EPYC, Intel Xeon).", "r²SCAN relaxation, 128 runs (161 atoms): 114 to 1,259 s each on 16 vCPUs (AMD EPYC, Intel Xeon).", "HSE06 single point, 4 runs (161 atoms): 429 to 962 s each on 16 vCPUs (AMD EPYC, Intel Xeon)."]}